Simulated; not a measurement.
{"formula": "Na2PaS3", "space_group": "C2/m", "property": "magnetic ordering temperature, exchange couplings and magnons", "method": {"name": "r²SCAN linear response, with a classical Monte Carlo", "program": "The DFT code and UppASD 6.0.2", "known_error": "Our tests had too few crystals with such spins to give its error."}, "notes": ["The spins are turned slightly, with all the electrons free to relax, and the energy is mapped on E = −Σ J e·e over pairs of unit vectors, so a positive J favours parallel spins.", "The response is on a k-mesh of 125 points, with 132 empty bands and a smearing of 0.05 eV.", "The Curie–Weiss temperature is much rougher than an ordering temperature, and can have the wrong sign where couplings compete.", "With the same couplings, quantum spins S would have mean-field and Curie–Weiss temperatures (S + 1)/S times as large as these classical ones.", "The remaining notes are on the crystal's structure and ground state.", "Few compounds of Pa have been made, so a missing competing phase is likelier than usual.", "A partly filled 5f shell has several states in r²SCAN, and a calculation can end in one that is up to 0.1 eV per atom above the lowest, with another gap and another ranking of the magnetic orders.", "r²SCAN puts the filled 5f levels of protactinium too high and the empty ones too low, so the real gap may be much wider than r²SCAN's.", "With spin–orbit coupling a gap in r²SCAN is usually too narrow, so it needn't be nearer the real one than the gap without.", "r²SCAN can choose the wrong magnetic order, or give one to a crystal that really has none."], "caution": "Some of these results are doubtful; see the notes after them.", "values": {"neel_temperature_K": null}, "structure": {"cell": {"a": 7.061, "b": 12.217, "c": 7.004, "beta": 109.77}, "sites": [["Na", "2a", 0, 0, 0], ["Na", "2d", 0, 0.5, 0.5], ["Na", "4g", 0, 0.3395, 0], ["Pa", "4h", 0, 0.1673, 0.5], ["S", "4i", 0.2252, 0, 0.7335], ["S", "8j", 0.2455, 0.1766, 0.2686]], "relaxed_in": "r²SCAN", "starting_structure": "a calculated one from the Alexandria database"}, "ground_state": {"method": "r²SCAN", "program": "dft", "energy_above_hull_meV_per_atom": 0, "magnetic_order": "antiferromagnetic"}, "notes_on_the_results": {"notes": ["Because of the f moments of Pa, none of the figures below is given as a value.", "In this calculation it is an insulator. Its spins are Pa 1.00 μB, with what they induce around them. Spin–orbit coupling is left out, and the functional describes the f moments of Pa badly, so what follows may be far from the truth.", "The chief couplings in meV, each with the first atom's number of such neighbours and how their spins lie: Pa–Pa −1.17 (2 at 4.07 Å, opposed), −1.02 (1 at 4.09 Å, opposed), +0.08 (4 at 7.00 Å, half opposed), +0.12 (6 at 7.06 Å, parallel).", "All of one atom's couplings add up to: Pa +4.06 meV. In such a sum each counts as positive where it favours this order. The model fades them out between 7 and 14 Å, and each sum is of the faded ones, though the chief couplings are given whole. In the model, parallel spins lie 3.2 meV per spin above this order, with the structure held.", "This order isn't quite stable in the model, but cooling it in UppASD finds nothing that is lower by a thousandth of its energy.", "In a classical Monte Carlo (UppASD) it orders at 5.9 K, against 16 K in mean field. In one direction the order has next to no stiffness, so the Monte Carlo's figure depends much on the shape of the sample that was simulated, and isn't given as a value. The Curie–Weiss temperature is −9.4 K for these classical spins.", "Magnons, by UppASD's linear spin-wave theory without anisotropy: their band is 9.2 meV wide, and long waves travel at 3.8 km/s in the fastest direction. The long waves' speed in the slowest direction couldn't be settled.", "In our tests this response put near neighbours' couplings up to about 4 meV too far in favour of the order that it started from. With couplings as weak as these, that can decide whether the order is stable, and raise its temperature and its magnons' energies and speeds.", "The remaining notes are on the crystal's structure and ground state.", "The ground state's moments on protactinium are the spins alone, without the orbital moments that spin–orbit coupling brings. The real moments on protactinium, and their order, may be quite different, or they may vanish."]}, "run_times": {"this_property": ["r²SCAN single point (12 atoms, 60 k-points, spin-polarised, light settings): 31 s on 4 vCPUs (Intel Xeon).", "r²SCAN single point with exchange couplings (12 atoms, 5×5×5 k-mesh, spin-polarised): 9.7 min on 16 vCPUs (Intel Xeon).", "UppASD, classical Heisenberg Monte Carlo temperature scan with the model's ground state and spin waves (2 spins and 70 couplings per cell, supercells of some thousands of spins): 28 s on 16 vCPUs (Intel Xeon).", "Together these used 2.7 vCPU-hours."]}}